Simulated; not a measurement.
{"formula": "YSc2Zr", "space_group": "C2/m", "property": "relaxed structure and formation energy", "method": {"name": "r²SCAN", "program": "dft", "known_error": "On alloys and other crystals with few anions or none in our tests, it missed measured formation enthalpies by 0.05 eV per atom and volumes by 1.5% on average. Its competing phases and elements may have used any of our builds. Put on one zero, their energies agreed within 0.13 meV per atom in nine of ten, but about one magnetic run in fifty ended in another state."}, "notes": ["A learned potential took the relaxation's first steps, and DFT finished it. No distortion of lower symmetry was looked for, except any that an order of spins or orbitals brings, so the crystal may be unstable against one.", "The hull is built from a list of measured and predicted phases of these elements, in the same method. Most of those were relaxed by a learned potential and then loosely by DFT, which in a few left the potential's cell as it was.", "In our tests the cohesive energies of 22 transition metals missed by 0.4 eV per atom on average, and a compound carries its elements' errors in proportion.", "The states at the Fermi level are averaged over about 0.1 eV.", "A label such as Sc1 counts that element's sites, in the structure's order.", "The formation energy is relative to hcp Y (ferromagnetic in r²SCAN, unlike the real metal; the moments lower that metal by about 40 meV per Y atom), hcp Sc (ferromagnetic in r²SCAN, unlike the real metal; the moments lower that metal by about 40 meV per Sc atom) and ω-Zr (lower in r²SCAN than its usual form).", "Our list of phases has no other structure of this formula, so none was compared."], "caution": "Some of these results are doubtful; see the notes after them.", "structure": {"cell": {"a": 15.39, "b": 3.333, "c": 8.355, "beta": 95.94}, "sites": [["Y", "4i", 0.1439, 0, 0.4369], ["Sc", "4i", 0.2339, 0, 0.8313], ["Sc", "4i", 0.458, 0, 0.2628], ["Zr", "4i", 0.0896, 0, 0.0618]], "relaxed_in": "r²SCAN", "before_relaxation": {"source": "a calculated one from the Alexandria database", "space_group": "C2/m", "cell": {"a": 15.383, "b": 3.298, "c": 8.267, "beta": 95.89}, "sites": [["Y", "4i", 0.1485, 0, 0.4368], ["Sc", "4i", 0.234, 0, 0.831], ["Sc", "4i", 0.46, 0, 0.2712], ["Zr", "4i", 0.0897, 0, 0.0577]]}}, "values": {"formation_energy_eV_per_atom": 0.056, "energy_above_hull_meV_per_atom": 62, "cohesive_energy_eV_per_atom": 4.41, "band_gap_eV": 0.0, "states_at_fermi_level_per_eV_per_atom": 1.06, "unenhanced_sommerfeld_coefficient_mJ_per_K2_per_mol_of_atoms": 2.49, "density_g_per_cm3": 4.21, "volume_Å3_per_atom": 26.64, "magnetic_order": "antiferromagnetic", "kind_of_order_is_decided_in_this_method": false, "net_moment_μB_per_formula_unit": 0.0, "dimensions_of_bonding": 3, "is_polar": false, "nearest_neighbours_Å": {"Zr–Zr": 2.84, "Sc–Zr": 3.09, "Y–Zr": 3.16}, "neighbours": {"Y": "1 Zr at 3.16 Å, 4 Y (2 at 3.33 and 2 at 3.72 Å) and 7 Sc (1 at 3.44, 4 at 3.49 and 2 at 3.51 Å) [cuboctahedron]", "Sc1": "3 Zr (1 at 3.09 and 2 at 3.23 Å), 6 Sc (2 at 3.27, 2 at 3.33 and 2 at 3.41 Å) and 3 Y (1 at 3.44 and 2 at 3.49 Å) [anticuboctahedron]", "Sc2": "4 Zr (2 at 3.20 and 2 at 3.22 Å), 5 Sc (2 at 3.33, 2 at 3.41 and 1 at 4.04 Å) and 4 Y (2 at 3.49 and 2 at 3.51 Å)", "Zr": "3 Zr (1 at 2.84 and 2 at 3.33 Å), 7 Sc at 3.09 to 3.23 Å and 1 Y at 3.16 Å"}, "lowest_mixture_of_other_formulas": [{"formula": "Sc", "share_of_atoms": 0.469}, {"formula": "ScZr8", "space_group": "P6/mmm", "share_of_atoms": 0.281, "formation_energy_eV_per_atom": -0.02, "structure_is_by_analogy": true}, {"formula": "Y", "share_of_atoms": 0.25}], "energy_above_that_mixture_meV_per_atom": 62}, "notes_on_the_results": {"notes": ["The magnetic order is undecided, since the lowest states are too close to rank with confidence. DFT often gives a metal weak moments that the real one lacks, so this one's may not be real."]}, "run_times": {"relaxation_and_ground_state": ["The learned potential PET-MAD, first guess at the structure, which DFT may not use (8 atoms): 19 s on 4 vCPUs (AMD EPYC).", "r²SCAN single point, 2 runs (8 atoms): 14 s (240 k-points, light settings) and 23 s (60 k-points, spin-polarised) on 4 vCPUs (AMD EPYC).", "r²SCAN single point, 32 runs (spin-polarised): from 14 s (8 atoms, 270 k-points, light settings) to 2.5 min (16 atoms, 144 k-points, light settings) on 16 vCPUs, summing to 29 min.", "r²SCAN relaxation, 2 runs (spin-polarised): 34 s (8 atoms, 192 k-points, 5 steps) and 54 s (16 atoms, 96 k-points, 6 steps) on 16 vCPUs (AMD EPYC).", "r²SCAN single point with band energies (16 atoms, 240 k-points, bands at 168 k-points, spin-polarised): 85 s on 16 vCPUs (AMD EPYC).", "Together these used 8.6 vCPU-hours."]}}